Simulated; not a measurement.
{"formula": "AgMg2InSe4", "space_group": "Cm", "property": "dielectric response", "method": {"name": "r²SCAN perturbation theory for the field, and r²SCAN+rVV10 finite displacements for the vibrations, at 0 K", "program": "dft"}, "notes": ["In our tests on crystals that have gaps under 1.5 eV and no Pb or Bi, the electronic permittivity was up to 40% off.", "The indices and the reflectance, at normal incidence, hold well below the gap and above the vibrations, and the polarisability is by Clausius and Mossotti's relation. A single permittivity is a mean over directions, and the single index and the reflectance follow from the mean electronic permittivity. The principal indices are listed lowest first, and the birefringence is their spread.", "Tensors have x along a and y in the plane of a and b, and a Born tensor is that of the atom at its site's listed position, with a row for each direction of the field. An element's sites are numbered in the structure's order.", "The listed frequencies are harmonic, at Γ and transverse, with each degenerate set given once. Stability away from Γ wasn't calculated.", "The static permittivity is for a cell that keeps its shape, so it leaves out any part from a piezoelectric strain.", "The remaining notes are on the crystal's structure and ground state.", "r²SCAN+rVV10 puts Cu's and Ag's filled d levels too high, so such a compound's gap is typically 0.6 to 1.1 eV too narrow, and can close."], "caution": "Some of these results are doubtful; see the notes after them.", "values": {"static_permittivity": 9.04, "electronic_permittivity": 5.92, "ionic_permittivity": 3.12, "refractive_index": 2.43, "principal_refractive_indices": [2.392, 2.443, 2.464], "birefringence": 0.071, "reflectance_below_the_gap": 0.174, "electronic_polarisability_Å3_per_formula_unit": 31.7, "static_permittivity_tensor": [[9.19, 0, 0.75], [0, 9.04, 0], [0.75, 0, 8.89]], "electronic_permittivity_tensor": [[5.79, 0, -0.11], [0, 6.07, 0], [-0.11, 0, 5.9]], "born_charges_e": [{"site": "Ag", "mean": 1.11, "tensor": [[1.02, 0, -0.01], [0, 1.16, 0], [0.15, 0, 1.15]]}, {"site": "Mg1", "mean": 1.96, "tensor": [[2.32, 0, 0.05], [0, 1.79, 0], [-0.09, 0, 1.76]]}, {"site": "Mg2", "mean": 1.91, "tensor": [[1.79, 0, 0.24], [0, 1.88, 0], [0.32, 0, 2.06]]}, {"site": "In", "mean": 2.78, "tensor": [[2.74, 0, 0.07], [0, 3.05, 0], [-0.01, 0, 2.55]]}, {"site": "Se1", "mean": -1.86, "tensor": [[-1.81, 0, 0.02], [0, -1.89, 0], [0.02, 0, -1.89]]}, {"site": "Se2", "mean": -1.94, "tensor": [[-2.4, 0, 0.14], [0, -1.47, 0], [0.28, 0, -1.96]]}, {"site": "Se3", "mean": -1.93, "tensor": [[-2.16, 0, -0.25], [0, -1.77, 0], [-0.22, 0, -1.84]]}, {"site": "Se4", "mean": -2.03, "tensor": [[-1.51, 0, -0.26], [0, -2.75, 0], [-0.46, 0, -1.84]]}], "infrared_active_frequencies_cm-1": [20, 38, 48, 50, 53, 69, 109, 136, 150, 167, 169, 178, 183, 189, 225, 249, 249, 273, 287, 312, 314], "permittivity_that_each_adds": [0.02, 0.26, 0.04, 0.11, 0.06, 0.01, 0.12, 0.17, 0.21, 0.05, 0.02, 0.05, 0.33, 0.27, 0.21, 0.2, 0.2, 0.41, 0.15, 0.08, 0.16], "other_optical_frequencies_cm-1": [], "highest_polar_longitudinal_frequency_cm-1": 330}, "structure": {"cell": {"a": 15.444, "b": 4.238, "c": 7.34, "beta": 117.11}, "sites": [["Ag", "2a", 0, 0, 0], ["Mg", "2a", 0.2277, 0, 0.5757], ["Mg", "2a", 0.7388, 0, 0.0929], ["In", "2a", 0.4761, 0, 0.52], ["Se", "2a", 0.1876, 0, 0.2022], ["Se", "2a", 0.413, 0, 0.7843], ["Se", "2a", 0.6687, 0, 0.6945], ["Se", "2a", 0.9296, 0, 0.2799]], "relaxed_in": "r²SCAN+rVV10", "starting_structure": "a calculated one, made by putting other elements into a structure from the Materials Project or the Crystallography Open Database and relaxing it with the learned potential PET-OMat"}, "ground_state": {"method": "r²SCAN+rVV10", "program": "dft", "energy_above_hull_meV_per_atom": 36, "magnetic_order": "none"}, "notes_on_the_results": {"notes": ["The least direct gap is only 0.60 eV in r²SCAN, whose gaps are usually too narrow, so the electronic permittivity and the figures that follow from it may be too large. In our tests r²SCAN's ε∞ was 7% above measurement in GaAs, but 29% in Cu₂O, whose band edge has d states.", "Of the 3.12 that the ions add to the mean permittivity, 0.41 comes from the vibration at 273 cm⁻¹ (kinetic energy 81% Mg and 19% Se), 0.33 from that at 183 cm⁻¹ (66% Se and 33% In) and 0.27 from that at 189 cm⁻¹ (64% Se and 35% In). The lowest vibration that adds 0.1 or more is at 38 cm⁻¹ (42% Ag, 36% Se and 15% In), and adds 0.26. The polar vibrations' mean frequency, weighted by what each adds and taken over inverse squares, is 97 cm⁻¹. That leaves out those under 38 cm⁻¹, which together add only 0.02.", "The lowest optical vibration's kinetic energy is 48% Ag and 41% Se, and the highest one's 77% Mg and 23% Se.", "The lowest vibration at Γ, at 20 cm⁻¹, is too near zero to tell whether the crystal would distort."], "on_the_method": {"known_error": "In our tests against measurements, in r²SCAN, electronic permittivities over 5, in transition metals' compounds, were typically 16% too high (12 crystals), and static ones under 20 in those compounds were 13% off (10, mostly measured at room temperature)."}}, "run_times": {"this_property": ["r²SCAN+rVV10 finite-difference Γ-point phonons with their ground state (8 atoms, 200 k-points): 4.1 min on 16 vCPUs (AMD EPYC).", "r²SCAN DFPT permittivity and Born charges with their ground state (8 atoms, 200 k-points, further k-points of its own for the field's response): 84 s on 16 vCPUs (AMD EPYC).", "Together these used 89 vCPU-minutes."]}}